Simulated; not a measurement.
{"material": "amorphous SiO₂/largely crystalline HfO₂ with an oxide layer of Sc", "family": "dipole layers between amorphous silica and largely crystalline hafnia", "design": {"dopant": "Sc", "codopant": null, "share": 50}, "added_cations_1e14_per_cm2": {"Sc": 7.26}, "method": "Learned potentials made this structure. NEP89 quenched the two films, and PET-MAD relaxed them, and then, with every mass set to 25 u, melted the middle of the stack at 5000 K, held it at 3200 K for 4.5 ps, cooled it to 1400 K in 9 ps and then to 100 K, and relaxed it. r²SCAN at 500 eV (PAW, Γ point, dipole correction) then relaxed it for up to 12 steps, towards 0.12 eV/Å. Atoms tagged 0 stayed where the potentials put them, and those tagged 2 moved as one body. The undoped stacks' and crystalline oxides' values were calculated beforehand in the DFT code, with the same PAW files. A threshold shift is the vacuum step of a blank, which is the same stack with a layer of HfO₂, less this stack's.", "check_against_measurements": "This method missed its check: for six elements, differences between mean shifts were 0.32 V off, where 0.25 was allowed and predicting no change gives 0.44. That supports a large change's direction, and not its size. The other quantities are unchecked. Measured with Sc alone, in other stacks: −0.05 V for a whole film of its oxide, with fixed charge taken out (Adachi et al., ECS Transactions 11(4), 157, 2007).", "limits": "There is no silicon channel, gate metal or fixed charge, and the layer was put at the interface by hand. The potentials have no explicit long-range electrostatics. PET-MAD's energies favour large dipoles more than r²SCAN's do, so it probably exaggerates differences between layers. The slab's free faces can set its gap. The melt's height is fixed by an assumed volume for each oxide, which the added thickness mostly repeats.", "note": "This is one small glass. Its step scatters from glass to glass by 0.6 to 1.2 V, depending on the layer, so only the mean of many is a prediction. A state's shares are as the DFT code divides it among the atoms, and another division would give other shares.", "zero_of_the_shifts": "The blank only adds HfO₂ to HfO₂, which should shift nothing, yet its vacuum step lies 0.26 ± 0.05 V from that of the stack with no layer, for an unknown cause. So the zero of these shifts is unsure by about that much, and those from the blank were mostly more negative than the measured ones. This layer's mean shift is negative from the blank and positive from the stack with no layer, so the calculation doesn't show which way it moves a threshold.", "threshold_shift_of_all_cells_V": {"mean": -0.062, "standard_error": 0.065, "cells": 127, "mean_from_the_stack_with_no_layer": 0.209}, "r2SCAN": {"vacuum_step_hafnia_less_silica_eV": -1.576, "slab_gap_eV": 4.277, "highest_filled_state_shares": {"O": 0.92, "Si": 0.01, "Hf": 0.0, "Sc": 0.06}, "lowest_empty_state_shares": {"O": 0.39, "Si": 0.0, "Hf": 0.51, "Sc": 0.09}, "threshold_shift_V": -0.042, "largest_force_left_eV_per_angstrom": 0.113, "dopants": {"Sc": {"effective_coordination_number": 4.71, "oxygen_bond_angstrom": 2.071, "share_of_its_oxygens_on_Si": 0.31, "share_of_its_oxygens_on_Hf": 0.62}}, "Si_O_Si_bridges": 44, "oxygens_on_one_Si": 8, "O_O_bonds": 0}, "structure_from_the_learned_potentials": {"cell_angstrom": [10.5, 10.5, 29.0], "elements": "O O O O O O Si Si O Si Si O Si Si O O O Si O O O O O Si O Si O O O O O O Si O O Si Si Si O Si O O O O Si O O O Si O O Si Si Si O Si O O O Si O Si O O O Si O O O Si O O O Hf O Hf O O Hf O O O O O Hf Hf O O O O O O Hf O Hf O O O O Hf O O O O O O Hf Hf Hf Hf O O Hf O O O Hf Hf O O O Hf O O O Hf Hf Hf O Hf O O O Hf Hf O O Hf O O O O O Hf Sc O O O O Sc Sc Sc Sc O O Sc O O Sc O O Sc O O", "tags": "01001011010111000000111110000110010111011001010100001110001000111111111121122112221212221211211211112221111212112222212221212222212112111211211111111111111111111111", "positions_angstrom": [[6.141, 8.973, 7.489], [9.409, 7.374, 12.094], [9.391, 1.949, 9.248], [10.166, 5.298, 6.442], [0.921, 7.861, 10.129], [6.963, 2.756, 8.601], [8.397, 3.227, 9.39], [0.645, 10.25, 14.304], [1.742, 6.793, 5.67], [4.697, 8.836, 10.644], [8.683, 5.002, 7.049], [8.493, 0.347, 11.269], [0.321, 2.511, 13.885], [3.614, 9.863, 13.376], [5.403, 3.307, 6.643], [3.148, 7.397, 7.847], [1.824, 9.548, 8.172], [3.17, 6.574, 6.443], [3.683, 3.306, 8.621], [4.172, 9.455, 9.238], [6.141, 9.467, 11.004], [6.12, 1.423, 11.948], [10.134, 9.018, 14.095], [3.007, 3.484, 10.098], [4.8, 7.254, 10.416], [0.199, 6.823, 6.193], [8.494, 9.266, 6.765], [4.538, 7.1, 5.714], [6.724, 8.22, 5.193], [3.746, 2.367, 11.022], [0.344, 3.592, 12.685], [7.877, 6.436, 6.827], [0.592, 8.653, 8.759], [1.383, 3.281, 10.276], [10.077, 9.801, 9.242], [9.013, 0.413, 9.717], [0.351, 6.971, 11.34], [6.4, 9.561, 14.714], [7.638, 0.006, 9.003], [10.209, 7.505, 13.538], [9.977, 6.539, 14.817], [3.407, 5.007, 6.694], [8.854, 4.558, 8.622], [0.302, 5.482, 10.8], [5.357, 8.448, 6.132], [7.886, 4.801, 13.668], [4.016, 9.436, 6.474], [2.171, 9.695, 14.1], [8.147, 7.855, 5.983], [7.968, 3.675, 6.363], [6.979, 1.038, 6.656], [7.304, 10.127, 7.476], [4.645, 2.028, 12.315], [4.957, 5.674, 10.117], [6.708, 0.389, 15.648], [4.506, 4.257, 7.61], [0.11, 7.644, 7.595], [5.345, 5.358, 8.523], [7.204, 9.888, 13.336], [3.329, 9.028, 7.922], [9.567, 7.525, 5.215], [6.842, 2.643, 6.991], [8.99, 3.602, 10.888], [5.049, 5.621, 14.604], [3.7, 9.169, 11.906], [7.001, 0.034, 11.866], [3.488, 4.995, 10.503], [6.833, 8.248, 15.518], [6.075, 5.084, 11.079], [0.098, 3.925, 11.123], [1.155, 7.167, 12.77], [4.807, 9.322, 14.339], [10.46, 3.571, 23.805], [0.926, 6.238, 16.279], [6.897, 7.819, 19.931], [10.459, 10.261, 22.279], [5.209, 9.143, 21.992], [6.767, 5.327, 20.038], [5.113, 6.722, 19.617], [5.208, 6.421, 21.793], [5.21, 3.891, 21.983], [6.957, 3.572, 23.802], [3.45, 2.574, 19.917], [8.709, 9.146, 21.987], [5.355, 1.487, 19.774], [6.959, 5.01, 22.273], [10.461, 6.377, 23.745], [10.457, 1.128, 23.756], [5.214, 2.848, 18.246], [1.708, 9.141, 21.988], [10.48, 7.826, 19.923], [3.465, 5.315, 20.101], [1.708, 7.669, 23.376], [3.573, 0.07, 20.063], [3.455, 3.948, 18.41], [8.71, 3.896, 21.99], [1.704, 2.761, 14.719], [0.374, 0.346, 15.802], [7.175, 2.57, 19.655], [7.008, 9.198, 18.474], [5.217, 1.17, 21.795], [8.709, 6.423, 21.79], [3.456, 8.817, 23.807], [1.772, 5.283, 18.137], [1.145, 7.777, 17.619], [10.409, 10.47, 20.105], [6.853, 4.189, 18.148], [1.709, 2.422, 23.381], [8.662, 6.599, 19.703], [5.208, 7.67, 23.379], [0.066, 5.302, 20.144], [5.514, 0.233, 18.18], [10.461, 5.008, 22.273], [3.46, 6.374, 23.748], [1.713, 6.418, 21.79], [10.457, 8.818, 23.804], [3.459, 10.255, 22.278], [10.4, 9.202, 18.436], [6.958, 6.378, 23.748], [6.959, 8.819, 23.805], [8.71, 1.176, 21.796], [1.75, 1.345, 19.728], [1.711, 3.889, 21.986], [10.38, 4.599, 16.545], [3.46, 3.568, 23.804], [3.46, 5.007, 22.274], [8.708, 7.673, 23.375], [5.21, 2.424, 23.378], [3.462, 1.126, 23.748], [8.819, 1.397, 19.633], [1.705, 1.169, 21.798], [8.727, 4.937, 18.569], [2.472, 5.807, 15.32], [6.959, 10.261, 22.28], [0.02, 3.951, 18.513], [7.046, 0.006, 20.141], [7.238, 5.506, 16.585], [8.709, 2.423, 23.382], [5.029, 5.405, 17.993], [1.649, 10.438, 18.234], [6.963, 1.129, 23.756], [1.734, 2.681, 18.064], [8.688, 7.968, 18.139], [1.697, 6.693, 19.656], [5.758, 6.675, 16.138], [9.365, 2.373, 17.863], [3.335, 7.864, 19.512], [3.727, 3.184, 16.348], [9.477, 2.643, 14.821], [3.647, 9.593, 18.236], [3.45, 4.236, 14.704], [6.135, 4.902, 13.036], [8.601, 1.453, 16.25], [0.36, 0.983, 13.28], [3.625, 0.432, 16.551], [8.614, 4.596, 15.366], [8.673, 10.482, 18.001], [7.169, 2.865, 16.506], [2.031, 1.536, 16.385], [3.85, 0.957, 13.233], [4.77, 3.339, 13.263], [5.278, 1.626, 16.54], [0.042, 2.527, 20.048], [5.325, 8.091, 17.894]]}, "structure_after_r2SCAN": {"cell_angstrom": [10.5, 10.5, 29.0], "elements": "O O O O O O Si Si O Si Si O Si Si O O O Si O O O O O Si O Si O O O O O O Si O O Si Si Si O Si O O O O Si O O O Si O O Si Si Si O Si O O O Si O Si O O O Si O O O Si O O O Hf O Hf O O Hf O O O O O Hf Hf O O O O O O Hf O Hf O O O O Hf O O O O O O Hf Hf Hf Hf O O Hf O O O Hf Hf O O O Hf O O O Hf Hf Hf O Hf O O O Hf Hf O O Hf O O O O O Hf Sc O O O O Sc Sc Sc Sc O O Sc O O Sc O O Sc O O", "tags": "01001011010111000000111110000110010111011001010100001110001000111111111121122112221212221211211211112221111212112222212221212222212112111211211111111111111111111111", "positions_angstrom": [[6.141, 8.973, 7.489], [9.531, 7.406, 12.144], [9.391, 1.949, 9.248], [10.166, 5.298, 6.442], [0.959, 7.866, 10.111], [6.963, 2.756, 8.601], [8.409, 3.231, 9.397], [0.93, 10.29, 14.294], [1.742, 6.793, 5.67], [4.771, 8.828, 10.618], [8.683, 5.002, 7.049], [8.586, 0.346, 11.244], [0.644, 2.551, 13.844], [3.855, 9.859, 13.4], [5.403, 3.307, 6.643], [3.148, 7.397, 7.847], [1.824, 9.548, 8.172], [3.17, 6.574, 6.443], [3.683, 3.306, 8.621], [4.172, 9.455, 9.238], [6.234, 9.43, 10.955], [6.23, 1.403, 11.848], [10.37, 9.105, 14.06], [3.065, 3.48, 10.116], [4.854, 7.246, 10.401], [0.199, 6.823, 6.193], [8.494, 9.266, 6.765], [4.538, 7.1, 5.714], [6.724, 8.22, 5.193], [3.813, 2.375, 11.055], [0.522, 3.622, 12.65], [7.877, 6.436, 6.827], [0.592, 8.653, 8.759], [1.441, 3.289, 10.246], [10.077, 9.801, 9.242], [9.03, 0.417, 9.688], [0.431, 6.977, 11.334], [6.668, 9.61, 14.684], [7.638, 0.006, 9.003], [10.411, 7.578, 13.532], [10.263, 6.625, 14.83], [3.407, 5.007, 6.694], [8.854, 4.558, 8.622], [0.347, 5.494, 10.79], [5.357, 8.448, 6.132], [8.206, 4.82, 13.618], [4.016, 9.436, 6.474], [2.435, 9.67, 14.167], [8.147, 7.855, 5.983], [7.968, 3.675, 6.363], [6.979, 1.038, 6.656], [7.304, 10.127, 7.476], [4.793, 2.037, 12.289], [5.03, 5.666, 10.124], [7.032, 0.469, 15.543], [4.506, 4.257, 7.61], [0.11, 7.644, 7.595], [5.345, 5.358, 8.523], [7.374, 9.871, 13.254], [3.329, 9.028, 7.922], [9.567, 7.525, 5.215], [6.842, 2.643, 6.991], [9.056, 3.603, 10.888], [5.412, 5.627, 14.562], [3.848, 9.171, 11.93], [7.098, 0.007, 11.802], [3.579, 4.974, 10.541], [7.169, 8.335, 15.507], [6.204, 5.097, 11.037], [0.168, 3.933, 11.105], [1.315, 7.206, 12.708], [5.065, 9.33, 14.352], [10.917, 3.665, 23.726], [1.284, 6.31, 16.215], [7.332, 7.899, 19.851], [10.916, 10.356, 22.2], [5.666, 9.237, 21.913], [7.183, 5.413, 19.958], [5.534, 6.813, 19.539], [5.665, 6.515, 21.714], [5.666, 3.986, 21.904], [7.414, 3.666, 23.723], [3.874, 2.66, 19.846], [9.166, 9.241, 21.908], [5.79, 1.572, 19.691], [7.416, 5.104, 22.194], [10.918, 6.472, 23.666], [10.914, 1.222, 23.677], [5.631, 2.951, 18.187], [2.165, 9.236, 21.909], [10.923, 7.922, 19.853], [3.905, 5.402, 20.023], [2.165, 7.763, 23.298], [4.021, 0.156, 19.981], [3.87, 4.033, 18.338], [9.167, 3.99, 21.912], [2.035, 2.833, 14.654], [0.693, 0.41, 15.786], [7.609, 2.647, 19.578], [7.432, 9.269, 18.391], [5.674, 1.264, 21.716], [9.166, 6.518, 21.711], [3.913, 8.912, 23.728], [2.193, 5.373, 18.045], [1.555, 7.864, 17.529], [10.851, 10.557, 20.022], [7.27, 4.28, 18.091], [2.166, 2.516, 23.302], [9.101, 6.691, 19.624], [5.665, 7.765, 23.3], [0.52, 5.392, 20.068], [5.955, 0.327, 18.094], [10.918, 5.102, 22.194], [3.916, 6.469, 23.67], [2.17, 6.513, 21.712], [10.914, 8.913, 23.725], [3.916, 10.35, 22.2], [10.832, 9.288, 18.357], [7.415, 6.472, 23.669], [7.416, 8.914, 23.726], [9.167, 1.27, 21.717], [2.179, 1.434, 19.652], [2.168, 3.983, 21.908], [10.77, 4.654, 16.482], [3.917, 3.663, 23.725], [3.917, 5.102, 22.195], [9.165, 7.768, 23.296], [5.667, 2.518, 23.299], [3.918, 1.221, 23.669], [9.25, 1.476, 19.56], [2.162, 1.263, 21.719], [9.153, 5.009, 18.532], [2.795, 5.912, 15.195], [7.416, 10.356, 22.201], [0.44, 4.027, 18.446], [7.487, 0.085, 20.062], [7.652, 5.585, 16.542], [9.166, 2.518, 23.303], [5.434, 5.504, 17.903], [2.082, 10.528, 18.153], [7.42, 1.223, 23.677], [2.155, 2.761, 17.999], [9.124, 8.044, 18.068], [2.126, 6.781, 19.576], [6.131, 6.705, 16.086], [9.796, 2.438, 17.802], [3.753, 7.953, 19.437], [4.104, 3.265, 16.285], [9.823, 2.67, 14.796], [4.083, 9.684, 18.16], [3.772, 4.314, 14.647], [6.452, 4.888, 12.986], [8.987, 1.486, 16.218], [0.714, 1.019, 13.251], [4.036, 0.54, 16.492], [8.983, 4.628, 15.304], [9.084, 10.555, 17.918], [7.582, 2.937, 16.464], [2.416, 1.6, 16.325], [4.056, 0.958, 13.248], [5.026, 3.343, 13.218], [5.679, 1.741, 16.468], [0.473, 2.615, 19.992], [5.734, 8.176, 17.842]]}, "run_times": ["melt and quench of 2 cells with the learned potential PET-MAD, 64 runs (164 atoms): 3,988 to 5,623 s each on 4 vCPUs (AMD EPYC).", "r²SCAN relaxation, 127 runs (164 atoms): 100 to 1,087 s each on 16 vCPUs (AMD EPYC, Intel Xeon).", "HSE06 single point, 4 runs (164 atoms): 388 to 533 s each on 16 vCPUs (AMD EPYC)."]}